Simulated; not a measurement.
{"defect": "a dangling bond on Si, backed by two N and one O", "passivant": "OH", "place": "3.4 Å into the amorphous Si₂N₂O from interface 2, Si(001) under Si₂N₂O", "stack": "Si₂N₂O on Si(001)", "series": ["one dangling bond's passivants (at H176, a dangling bond on Si, backed by two N and one O) in a stack of Si₂N₂O on Si(001), by the passivant", "OH on the dangling bonds in a stack of Si₂N₂O on Si(001)"], "model": "The clean cell has 244 atoms and is 11.5 × 11.5 Å in the plane. It repeats 18 Å of Si and 10 Å of amorphous Si₂N₂O, with no vacuum. In the plane the Si has r²SCAN's lattice constant (a = 5.444 Å). The film is one small, fully bonded network of about 2.9 g/cm³, which stands in for the glass. The channel's atoms with one, two and three bonds to O or N number 2, 6 and 1 at interface 1, and 2, 6 and 1 at interface 2. The cell is one of 48 networks that were annealed by switching bonds under a model of springs, with eight H atoms on chosen sorts of site. The learned potential PET-MAD relaxed the lowest, and r²SCAN chose among eight for a low energy, a clean gap, a small field in the channel and a usual density. The first choice broke bonds as it aged, and this is a later one. The cell was aged until 47 anneals and pushes with PET-MAD proposed nothing that r²SCAN put 0.01 eV lower. r²SCAN then relaxed its atoms and its period. A real interface has many local structures, and this is only one.", "method": "Plane-wave PAW DFT in our DFT code, with waves that fade out about a cutoff of 510 eV and end at 561, the one k-point (¼, ¼, ¼) and 0.01 eV of Gaussian smearing. The meta-GGA r²SCAN and the screened hybrid HSE06 each relaxed all the atoms, at a fixed lattice. The learned potential PET-MAD, which knows no charge, relaxed 12 starts of the bare defect and 50 with the passivant, and proposed their forms. Rough neutral single points, and then the relaxed states' orbitals, suggested which charges could be stable with the Fermi level between about -1.6 and 2.7 eV on HSE06's scale below. No charge past ±4 was tried, nor past ±2 in a cell that differs from the clean one only by an O atom or an added H. r²SCAN relaxed the likeliest forms, and any that were built by rule, with the charge +1, 0 or −1 when bare and 0 with the passivant. In each charge that the passivated one held, it also relaxed any new form among the lowest two that another learned potential found from those forms and 32 or more distortions. For the passivated defect that search had two rounds, whose starts and forms are counted together, repeats included. The second had more and other distortions, and handed up to twice as many forms to r²SCAN. HSE06 relaxed the lowest of them, and further starts. Each charge's lowest state was then solved again with a free spin and a search for lower electronic states. A charge counts only if it stays at the defect, and its periodic images are removed by this study's own solution of Komsa and Pasquarello's model for layered dielectrics. The single points are only of the charges that HSE06 holds. So small a cell can't show a shallow level. A layer's band edges are calculated apart, in the same functional on a k-mesh, and lined up by the potential at its inner atoms. They are the bulk material's, and lack a thin layer's confinement, though a monolayer's are those of the lone sheet. A crystal's have r²SCAN's shift from spin–orbit coupling, which nothing else has, and a glass's lie in the tails of its bands. No energy has vibrations or temperature.", "known_errors": "Against 10 measured activation energies of H₂'s reaction with dangling bonds and of the H's loss, with zero-point terms, HSE06 was 0.35 eV off on average (16% of their size). That missed our marks, but beat predicting no change between like cases. The others' mean misses were: HISS 0.36 eV (17%), r²SCAN 0.39 eV (18%). At the Si and Ge of a channel, its barriers counted from H₂ in the gas were on average 0.33 eV too low (21%), and its energies to free an H atom 0.48 eV too high (18%). Some of the measured barriers count from H₂ dissolved in the oxide, which could move that first error by 0.1 eV (6%) either way. Those are all in Si, SiGe, SiC or SiO₂, and no other material's, passivant's or step's energy was checked. r²SCAN's anharmonic X–H stretches were on average 2.6% from 12 measured ones, some of them on free surfaces. That failed our check, as it did no better between like cases than predicting no change. Against 10 measured levels of dangling bonds at Si and SiC under SiO₂, HSE06 was 0.58 eV off on average (28% of the gap). That failed our check, as it did no better between like cases than predicting no change. On Si its +1/0 levels were on average 0.31 eV too low (28%), and its 0/−1 levels 0.13 eV too high (12%). On SiC those of a C adatom over a second-layer C, which may not be the measured centre, were 2.01 eV too high (62%). Against 46 measured levels of main-group defects in bulk crystals, placed in the middle of such stacks' channels, HSE06 gave a value for 43, and was 0.13 eV off on average (7% of the gap). That missed our marks, but beat predicting no change between like cases. Against 24 measured levels of transition metals placed likewise, HSE06 was 0.18 eV off on average (13% of the gap). That passed our check. Against 9 measured levels in insulators, which are less surely assigned, HSE06 gave a value for 7, and was 0.54 eV off on average (8% of the insulator's calculated gap), mostly too low. That missed our marks, but beat predicting no change between like cases. Against 36 measured valence offsets at insulators, HSE06 was 0.73 eV off on average (36% of their size), mostly too low. That missed our marks, but beat predicting no change between like cases. HSE06's isotropic hyperfine couplings were a median of 22% from 9 measured ones. That missed our marks, but beat predicting no change between like cases. A 4×4 k-mesh moved r²SCAN's formation energies of seven defects by up to 0.03 eV (about 1%) in a stack on Si that is 12 Å wide, and a Si vacancy's by 0.18 eV (about 5%) in one of 11 Å. The search for forms had one round unless the method says two, and it can miss a lower one, above all in a glass. After one round, a harder search put some charge over 0.1 eV lower in r²SCAN in 18 of 70 random defects, by 0.55 eV on average (19% of those formation energies) and up to 1.3. After two, a third round did so in 8 of 50 others, by 0.47 eV on average (23% of those formation energies) and up to 1.0. A state with fewer than two unpaired electrons had our DFT code's light search for lower electronic states, and its standard one lowered none of 180 such states. In 139 defects, VASP's r²SCAN levels on the same structures differed by 0.02 eV on average (0.8% of the first layer's HSE06 gap). In 73 cases drawn at random, a wider search from another seed found a passivated form over 0.1 eV lower in r²SCAN for 21, by up to 3.44 eV (74% of its binding energy). In 69 cases, VASP's r²SCAN binding energy on the same structures differed by 0.03 eV on average (0.5%).", "notes": ["The stack was built round an H atom at this site, so a larger passivant may have less room than one that was there as the insulator grew.", "In each charge the search preferred forms in which the passivant stays as a cap on that atom. One with other bonds can be lower.", "In HSE06 the passivant isn't only a cap, as it also bonds to other atoms: in charge 0, Si193. Such a charge's energies aren't those of one bond.", "Bare: The defect may have further levels in its own layer's wider gap, since a charge whose orbital lies in the bands of Si can't be kept on it here.", "Bare: At a level outside the gap of Si, one of the two charges would in time give its carrier to those bands. It stays at the defect here, since this thin cell's gap is wider or its own atoms hold it.", "With the passivant: No other charge was run, as no form had an orbital at the defect that could take one in that range. This cell can't show a shallow level.", "With the passivant: The defect may have further levels in its own layer's wider gap, since a charge whose orbital lies in the bands of Si can't be kept on it here.", "Bare: In a separate study of the same states, a cell of twice the area moved HSE06's level 0/−1 by -0.14 eV (12% of the gap). So the levels aren't converged to better than that."], "conventions": "Edges, levels and orbitals count from each functional's own valence edge of Si, where that layer comes nearest to the bare defect. A built-in field makes that edge vary with depth, which moves any energy that changes the charge. A binding energy is what it takes to remove the passivant, and a reaction energy is negative where passivation gives energy off. An energy at an edge or at mid-gap has the Fermi level there in Si, and each defect in its lowest held charge. Atoms keep their numbers in the clean stack, added ones follow those, and z runs across the layers. Each near atom is at its periodic image nearest the defect, so a bond may cross the cell's edge. An IAO charge is an atom's charge in our DFT code's intrinsic atomic orbitals.", "band_edges_eV": {"HSE06": {"Si": {"valence": 0.0, "conduction": 1.13}, "amorphous Si₂N₂O": {"valence": -1.66, "conduction": 3.35}}, "HISS": {"Si": {"valence": 0.0, "conduction": 1.41}, "amorphous Si₂N₂O": {"valence": -1.96, "conduction": 3.93}}, "TASK": {"Si": {"valence": 0.0, "conduction": 1.0}, "amorphous Si₂N₂O": {"valence": -1.54, "conduction": 3.76}}, "r²SCAN": {"Si": {"valence": 0.0, "conduction": 0.76}, "amorphous Si₂N₂O": {"valence": -1.3, "conduction": 2.77}}, "G₀W₀ from HSE06, in the bulk crystal, on HSE06's scale, with no like correction to the defect's levels": {"known_error": "G₀W₀'s edges aren't shown to be better than the hybrids'. It has no vertex terms or vibrations, its gap of Si is 1.41 eV, or 26% over the 1.12 measured at room temperature, and a start from r²SCAN made seven crystals' gaps 6 to 15% narrower.", "Si": {"valence": -0.55, "conduction": 0.86}}}, "binding_energy_eV": {"against a free OH radical": {"with both in charge 0": {"HSE06": 4.69, "HISS": 4.86, "r²SCAN": 4.8}, "at the valence edge": {"HSE06": 2.9, "HISS": 2.87, "r²SCAN": 3.45}, "at mid-gap": {"HSE06": 3.46, "HISS": 3.57, "r²SCAN": 3.83}, "at the conduction edge": {"HSE06": 4.03, "HISS": 4.27, "r²SCAN": 4.21}}}, "reaction_energy_at_mid-gap_eV": {"exchanging atoms with O₂ molecules and H₂ molecules": {"HSE06": -3.07, "HISS": -3.34, "r²SCAN": -3.38}, "from H₂O, giving off 1/2 H₂": {"HSE06": -0.46, "HISS": -0.58, "r²SCAN": -0.9}}, "effect on the gap of Si": {"bare, it has the charge +1 across the gap, as a fixed charge or an ionised donor; with the passivant, it is neutral across the gap": ["HSE06", "HISS", "r²SCAN"]}, "lowest_held_charges_as_the_Fermi_level_rises_through_that_gap": {"bare": {"HSE06": ["+1"], "HISS": ["+1"], "TASK": ["+1"], "r²SCAN": ["+1"]}, "passivated": {"HSE06": ["0"], "HISS": ["0"], "r²SCAN": ["0"]}}, "charge_transition_levels_eV": {"bare": {"+1/0, which are never the lowest together in HSE06": {"HSE06": 1.79, "HISS": 1.99, "TASK": 1.58, "r²SCAN": 1.35}, "+1/−1": {"HSE06": 1.62, "HISS": 1.93, "TASK": 1.48, "r²SCAN": 1.27}}, "passivated": "No deep level was found."}, "agreement_of_the_functionals": {"spread_of_the_binding_energy_at_mid-gap": "0.37 eV, or 11% of HSE06's binding energy", "all_give_the_reaction_with_the_elements_one_sign": true, "all_give_one_effect_on_the_gap": true}, "bare_at_mid-gap_in_HSE06": [{"charge": "+1", "net_spin_moment_mu_B": 0, "atoms": [{"atom": "Si175", "bonds_angstrom": {"N151": 1.644, "O232": 1.66, "N160": 1.718, "N162": 1.849}, "bond_angles_degrees": [87.7, 91.8, 114.7, 114.8, 120.2, 121.2], "iao_charge": 1.61, "iao_charge_in_the_clean_stack": 1.38}], "new_bonds_angstrom": {"N162–Si175": 1.85}, "largest_move_of_a_host_atom_angstrom": {"within 5 Å": 0.67, "beyond": 0.11}, "included_correction_for_periodic_images_eV": 0.12}], "passivated_in_HSE06": [{"charge": "0", "net_spin_moment_mu_B": 0, "atoms": [{"atom": "O245", "bonds_angstrom": {"H246": 0.963, "Si175": 1.646, "Si193": 2.148}, "bond_angles_degrees": [108.1, 114.0, 137.7], "iao_charge": -0.79}, {"atom": "H246", "bonds_angstrom": {"O245": 0.963}, "iao_charge": 0.42}, {"atom": "Si175", "bonds_angstrom": {"O245": 1.646, "O232": 1.661, "N151": 1.685, "N160": 1.741}, "bond_angles_degrees": [93.1, 103.2, 105.7, 115.3, 117.2, 121.3], "iao_charge": 1.66, "iao_charge_in_the_clean_stack": 1.38}], "new_bonds_angstrom": {"Si175–O245": 1.65, "Si193–O245": 2.15, "O245–H246": 0.96}, "largest_move_of_a_host_atom_angstrom": {"within 5 Å": 0.31, "beyond": 0.07}, "included_correction_for_periodic_images_eV": 0.0, "near_atoms_angstrom": {"O245": [-0.21, 0.43, -0.19], "H246": [0.12, 0.75, 0.65], "Si175": [0.08, -1.17, -0.46], "O232": [1.3, -1.24, 0.67], "N151": [0.42, -1.23, -2.11], "N160": [-1.28, -2.22, -0.22], "Si193": [-1.3, 2.02, -1.13], "O243": [-1.72, 2.05, 0.45], "O222": [-1.11, 0.98, -2.38], "Si186": [0.26, 0.29, -2.84], "O228": [1.46, 1.24, -2.41], "H172": [3.09, -0.08, 0.06], "Si198": [1.37, -2.59, 1.59], "N126": [0.04, 3.15, -1.1], "O229": [0.17, 2.07, 2.68], "Si214": [-2.81, 1.61, 1.5], "Si192": [-0.69, -3.49, 0.81], "N164": [1.93, 3.13, 0.92], "Si201": [-2.62, -2.4, -1.32], "N162": [1.0, -3.72, 0.33], "Si195": [0.91, -2.37, -3.29]}}], "hydrogen's_vibrations_in_r²SCAN": {"charge": "0", "stretches_with_only_that_bond's_atoms_moving_per_cm": [{"bond": "O245–H246", "length_angstrom": 0.967, "with_H": {"harmonic": 3711, "anharmonic_fundamental": 3522}, "with_D": {"harmonic": 2701, "anharmonic_fundamental": 2601}}]}, "higher_forms_with_the_passivant": {"charge 0": {"r²SCAN": [{"eV_higher": 0.42, "net_spin_moment_mu_B": 0, "new_bonds_angstrom": {"Si175–O245": 1.61, "O245–H246": 0.96}}]}}, "run_times": ["r²SCAN relaxation in our DFT code, 10 runs (243 to 244 atoms): 43 to 287 s each on 16 vCPUs (AMD EPYC, Intel Xeon).", "search of the defect's forms with the learned potential PET-MAD, 3 runs (243 to 245 atoms): 242 to 407 s each on 16 vCPUs (AMD EPYC, Intel Xeon).", "r²SCAN single point with a search for lower states in our DFT code, 4 runs (243 to 244 atoms): 87 to 115 s each on 16 vCPUs (AMD EPYC).", "r²SCAN rough single points on the proposed forms in our DFT code, 3 runs (243 to 245 atoms): 64 to 69 s each on 16 vCPUs (AMD EPYC).", "HSE06 relaxation in our DFT code (244 atoms): 251 s on 16 vCPUs (AMD EPYC).", "HSE06 single point with a search for lower states in our DFT code (244 atoms): 364 s on 32 vCPUs (AMD EPYC).", "HSE06 relaxation in our DFT code, 3 runs (243 atoms): 13 to 21 s each on one H200.", "HSE06 single point with a search for lower states in our DFT code, 3 runs (243 atoms): 30 to 39 s each on one H200.", "HISS single point with a search for lower states in our DFT code, 4 runs (243 to 244 atoms): 365 to 423 s each on 32 vCPUs (AMD EPYC).", "TASK single point with a search for lower states in our DFT code, 4 runs (243 to 244 atoms): 93 to 306 s each on 16 vCPUs (AMD EPYC, Intel Xeon).", "r²SCAN relaxation in our DFT code, 3 runs (245 atoms): 13 to 15 s each on one H100.", "relaxations with a learned potential, and not DFT, 2 runs (245 atoms): 6 to 12 s each on one shared H100.", "r²SCAN single point with a search for lower states in our DFT code (245 atoms): 12 s on one H100.", "HSE06 relaxation in our DFT code (245 atoms): 21 s on one H100.", "HSE06 single point with a search for lower states in our DFT code (245 atoms): 37 s on one H100.", "HISS single point with a search for lower states in our DFT code (245 atoms): 49 s on one H100.", "r²SCAN displacements of hydrogen in our DFT code (245 atoms): 194 s on 16 vCPUs (AMD EPYC)."]}